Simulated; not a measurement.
{"formula": "AgCd2GaSe2S2", "space_group": "Cm", "property": "surface energy and band edges", "of": {"face": "(1 1 -1)", "terminations": ["S, with Cd2S at 0.17 Å beneath it as cut", "Se, with AgGaSe at 0.12 Å beneath it as cut"]}, "method": {"name": "r²SCAN+rVV10 on a slab", "program": "dft"}, "notes": ["The cut breaks 3.6 Cd–Se (2.56 to 2.64 Å), 1.8 Ag–S (2.55 Å) and 1.8 Ga–S (2.43 Å) bonds per nm², for the two new faces together.", "The slab's two sides differ, so its energy and stress are their means, and any pair of numbers is in the order of the terminations.", "The slab is bare and stoichiometric. A learned potential (PET-OMat) chose its cut.", "The remaining notes are on the crystal's structure and ground state.", "r²SCAN+rVV10 puts Cu's and Ag's filled d levels too high, so such a compound's gap is typically 0.6 to 1.1 eV too narrow, and can close."], "caution": "Some of these results are doubtful; see the notes after them.", "values": {"mean_surface_energy_J_per_m2": null, "ionisation_energy_eV": null, "electron_affinity_eV": null}, "structure": {"cell": {"a": 14.988, "b": 4.046, "c": 7.223, "beta": 115.86}, "sites": [["Ag", "2a", 0, 0, 0], ["Cd", "2a", 0.2117, 0, 0.882], ["Cd", "2a", 0.7344, 0, 0.4397], ["Ga", "2a", 0.4801, 0, 0.4591], ["Se", "2a", 0.3009, 0, 0.2993], ["Se", "2a", 0.8032, 0, 0.8294], ["S", "2a", 0.024, 0, 0.6654], ["S", "2a", 0.5487, 0, 0.2384]], "relaxed_in": "r²SCAN+rVV10", "starting_structure": "a calculated one from the Alexandria database", "slab": {"atoms": 40, "thickness_A": 17.6, "surface_cell": {"a": 7.76, "b": 8.07, "gamma": 117.0}}}, "ground_state": {"method": "r²SCAN+rVV10", "program": "dft", "energy_above_hull_meV_per_atom": 84, "magnetic_order": "none"}, "notes_on_the_results": {"notes": ["Those differ slightly, which adds to the error of any difference between the runs, and can by itself fail a check.", "As cut, the slab has an electric field inside, from a polar cut or from charge that passes between its sides, and it wasn't relaxed. Another termination of this face needn't have one. Such a field tilts a slab's levels, and makes its energy depend on its thickness. So its figures are unreliable, and none is given as a value.", "The remaining notes are on the crystal's structure and ground state.", "Learned potentials relaxed some other structures of this formula and put them higher, and DFT didn't calculate them, so one may still be lower."], "on_the_method": {"known_error": "None applies, since it gives no value."}}, "run_times": {"this_property": ["The learned potential PET-OMat, first guess at the structure, which DFT may not use (8 atoms): 10 s on 4 vCPUs (AMD EPYC).", "The learned potential PET-OMat, screening and relaxations of candidate slabs, 5 runs (at most 128 atoms): from 51 s (1 face) to 3.6 min (14 faces) on 16 vCPUs (AMD EPYC), summing to 7.8 min.", "r²SCAN+rVV10 relaxation in a fixed cell, 2 runs (48 atoms, cell with vacuum): 1.8 min (9 k-points, 7 steps) and 3.4 min (8 k-points, 10 steps) on 16 vCPUs (AMD EPYC).", "r²SCAN+rVV10 single point (48 atoms, 12 k-points, cell with vacuum): 77 s on 16 vCPUs (Intel Xeon).", "r²SCAN+rVV10 single point, 4 runs (8 atoms): from 22 s (168 k-points) to 41 s (153 k-points) on 4 vCPUs, summing to 2.0 min.", "r²SCAN+rVV10 single point (48 atoms, 9 k-points, cell with vacuum): 5 s on one H100 GPU.", "r²SCAN+rVV10 relaxation in a fixed cell, 2 runs (72 atoms, cell with vacuum, 7 steps): 3.7 min (8 k-points) and 4.3 min (9 k-points) on 16 vCPUs (Intel Xeon).", "r²SCAN+rVV10 single point, 23 runs: from 20 s (48 atoms, 4 k-points, cell with vacuum) to 11 min (48 atoms, 49 k-points, cell with vacuum) on 16 vCPUs, summing to 63 min.", "r²SCAN+rVV10 single point with band energies, 2 runs (72 atoms, cell with vacuum): 1.8 min (9 k-points, bands at 14 k-points) and 3.6 min (12 k-points, bands at 17 k-points) on 16 vCPUs.", "r²SCAN+rVV10 single point with band energies, 2 runs (8 atoms, bands at 1 k-point): 12 s (108 k-points) and 28 s (80 k-points) on 4 vCPUs (Intel Xeon).", "HSE06 single point, 3 runs: from 25 s (8 atoms, 80 k-points) to 10 min (48 atoms, 6 k-points, cell with vacuum) on 16 vCPUs (Intel Xeon), summing to 16 min.", "HSE06 single point (8 atoms, 80 k-points): 1.7 min on 16 vCPUs (AMD EPYC).", "Together these used 29 vCPU-hours and 5 s of an H100.", "These runs were for 7 cuts of its faces together."]}}